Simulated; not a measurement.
{"formula": "LaPd10Cu2", "space_group": "Fmmm", "property": "electric field gradients and quadrupole couplings", "method": {"name": "r²SCAN", "program": "our DFT code", "known_error": "In our tests on 74 crystals, 83 quadrupole couplings of various elements lay typically 10% from the measured ones, and within 25% four times in five, though small ones can be far off."}, "notes": ["The gradients are for atoms at rest. Vzz is the tensor's principal value of largest size. A coupling is the size of eQVzz/h, for the isotope's tabulated quadrupole moment Q (Stone, IAEA, INDC(NDS)-0833, 2021). A site's number counts its element's sites in the structure's order."], "caution": "Some of these results are doubtful; see the notes after them.", "values": {"sites": {"La": {"Vzz_1e21_V_per_m2": null}, "Pd1": {"Vzz_1e21_V_per_m2": -2.6, "asymmetry": 0.82, "isotope": "105Pd", "quadrupole_coupling_size_MHz": 41.5, "highest_NQR_line_MHz": 11.3}, "Pd2": {"Vzz_1e21_V_per_m2": -1.74, "asymmetry": 0.46, "isotope": "105Pd", "quadrupole_coupling_size_MHz": 27.8, "highest_NQR_line_MHz": 8.04}, "Pd3": {"Vzz_1e21_V_per_m2": 2.23, "asymmetry": 0.39, "isotope": "105Pd", "quadrupole_coupling_size_MHz": 35.7, "highest_NQR_line_MHz": 10.4}, "Cu": {"Vzz_1e21_V_per_m2": 1.84, "asymmetry": 0.23, "Vzz_axis": "at 61° to its shortest bond (to Pd)", "isotope": "63Cu", "quadrupole_coupling_size_MHz": 9.79, "highest_NQR_line_MHz": 4.94}}}, "structure": {"cell": {"a": 5.143, "b": 12.64, "c": 12.747}, "sites": [["La", "4a", 0, 0, 0], ["Pd", "8e", 0.25, 0.25, 0], ["Pd", "16m", 0, 0.1073, 0.3868], ["Pd", "16m", 0, 0.1702, 0.1791], ["Cu", "8d", 0.25, 0, 0.25]], "relaxed_in": "r²SCAN", "starting_structure": "a calculated one from the Alexandria database"}, "ground_state": {"method": "r²SCAN", "program": "our DFT code", "energy_above_hull_meV_per_atom": 18, "magnetic_order": "none"}, "notes_on_the_results": {"notes": ["In 10²¹ V/m², Vzz comes out as +0.19 (asymmetry 0.53) at La. That isn't given as a value, since it changes much with the k-points.", "By Löwdin's projections, Cu's d orbitals hold 9.75 electrons, and dxy + dx²−y² − (dxz + dyz)/2 − dz² is −0.02, with z along the axis of Vzz. These counts move charge from anions to cations, so they compare only between sites with like neighbours, and to about 0.03 electron. A positive imbalance makes Vzz more positive, but uneven p orbitals, which aren't counted, often outweigh it.", "The gradient at Pd1, Pd2 and Pd3 is what is left of large parts that cancel. In our repeats of gradients over 0.3 × 10²¹ V/m² that passed our other checks, our DFT code's and VASP's sizes differed by over a quarter at 3 of 36 sites of Pd and 12 of 55 of Pt.", "At Pd1, Pd2 and Pd3, a coarser mesh of k-points may change the gradient by up to a quarter, or by 0.04 × 10²¹ V/m² where it is small.", "Where the asymmetry is near 1, Vzz's sign and axis say little."]}, "run_times": {"this_property": ["Our DFT code, r²SCAN single point with electric field gradients, 2 runs (13 atoms): 19 s (500 k-points) and 31 s (900 k-points) on 16 vCPUs (AMD EPYC).", "Our DFT code, r²SCAN single point (13 atoms, 500 k-points): 25 s on 16 vCPUs (AMD EPYC).", "Together these used 20 vCPU-minutes."]}}